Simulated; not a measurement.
{"formula": "RbPaBr5", "space_group": "C2/c", "property": "effective masses", "method": {"name": "r²SCAN+rVV10 without spin–orbit coupling or phonons, as the bare bands' conductivity masses, averaged over each edge's carriers at 300 K", "program": "The DFT code and BoltzTraP2 26.3.1"}, "notes": ["A carrier's mass is the harmonic mean over directions.", "The distance to the next band is the least at one k-point, among the states within 0.1 eV of the edge.", "The moments are held in their order, which a real crystal may have lost at 300 K. Another order, even of nearly the same energy, can halve or double a heavy mass.", "Values are capped at 50 mₑ. A heavier mass is only rough, and the interpolation's noise can make it far too light.", "In reality an actinide's 5f bands are much changed by spin–orbit coupling and by correlation, which are left out, so the figures for any edge that is made of them are only a rough guide.", "Coordinates of k are in the reciprocal axes of the conventional cell.", "The remaining notes are on the crystal's structure and ground state.", "Few compounds of Pa have been made, so a missing competing phase is likelier than usual.", "A partly filled 5f shell has several states in r²SCAN, and a calculation can end in one that is up to 0.1 eV per atom above the lowest, with another gap and another ranking of the magnetic orders.", "r²SCAN puts the filled 5f levels of protactinium too high and the empty ones too low, so the real gap may be much wider than r²SCAN's, as it was by 1.5 to 2 eV in our tests of three dioxides.", "With spin–orbit coupling a gap in r²SCAN+rVV10 is usually too narrow, so it needn't be nearer the real one than the gap without.", "r²SCAN+rVV10 can choose the wrong magnetic order, or give one to a crystal that really has none."], "caution": "Some of these results are doubtful; see the notes after them.", "values": {"electron_mass_mₑ": 14, "electron_masses_by_direction_mₑ": {"along c": 4.9, "along b": "over 50", "normal to the bc plane": "over 50"}, "electron_density_of_states_mass_mₑ": 12, "effective_density_of_conduction_states_at_300_K_per_cm3": 1e+21, "conduction_bottom_at": "zone-boundary point k = (1, 0, −0.5)", "distance_to_the_next_conduction_band_of_its_spin_eV": 0.1, "hole_mass_mₑ": "over 50", "hole_masses_by_direction_mₑ": {"along a": "over 50", "along b": "over 50", "normal to the ab plane": "over 50"}, "hole_density_of_states_mass_mₑ": 27, "effective_density_of_valence_states_at_300_K_per_cm3": 3.4e+21, "valence_top_at": "zone-boundary point k = (0.5, 0.5, 0)", "distance_to_the_next_valence_band_of_its_spin_eV": 2.02}, "structure": {"cell": {"a": 12.444, "b": 7.704, "c": 11.69, "beta": 114.33}, "sites": [["Rb", "4e", 0, 0.5031, 0.25], ["Pa", "4a", 0, 0, 0], ["Br", "4e", 0, 0.0378, 0.25], ["Br", "8f", 0.1207, 0.3113, 0.04], ["Br", "8f", 0.2042, 0.1827, 0.6203]], "relaxed_in": "r²SCAN+rVV10", "starting_structure": "a calculated one from the Alexandria database"}, "ground_state": {"method": "r²SCAN+rVV10", "program": "dft", "energy_above_hull_meV_per_atom": 59, "magnetic_order": "antiferromagnetic", "kind_of_order_is_decided_in_this_method": false}, "notes_on_the_results": {"notes": ["Electrons, whose edge lies at the zone-boundary point k = (1, 0, −0.5): 4.87 mₑ along c, 130 along b and 130 normal to the bc plane, with a harmonic mean of 13.6. Their density-of-states mass, with all bands and valleys, is 11.7 mₑ. At the edge's own wavevector, the next band of its spin lies 0.23 eV higher. Among the states within 0.1 eV of the edge, that vertical distance falls to about 0.10 eV.", "The valence band comes within 0.02 eV of its top at the zone-boundary point k = (1, 0, −0.5) too.", "Holes, whose edge lies at the zone-boundary point k = (0.5, 0.5, 0): 2900 mₑ along a, 5300 along b and 65000 normal to the ab plane, with a harmonic mean of 5400. Their band comes within 0.02 eV of that edge at the zone-boundary point k = (1, 0, −0.5), where the gap counts as direct. Their density-of-states mass, with all bands and valleys, is 26.6 mₑ. At the edge's own wavevector, the next band of its spin lies 2.05 eV lower. Among the states within 0.1 eV of the edge, that vertical distance falls to about 2.02 eV.", "The gap of these bands, 1.08 eV, is well under HSE06's, 3.22, so their edges may be other states than the real ones, or have other shapes.", "The remaining notes are on the crystal's structure and ground state.", "The crystal's relaxation moved far from the starting structure.", "The ground state's moments on protactinium are the spins alone, without the orbital moments that spin–orbit coupling brings. The real moments on protactinium, and their order, may be quite different, or they may vanish.", "The magnetic order is undecided, since the lowest states are too close to rank with confidence.", "The gap depends on the order: in r²SCAN+rVV10 and on the same k-points, another state, with a net moment of 1.0 μB per formula unit, has a gap that is 0.11 eV narrower."], "on_the_method": {"known_error": "We have no test on magnets or on bands as narrow as its electrons' and holes', whose masses depend strongly on the functional, and whose real carriers often hop as small polarons."}}, "run_times": {"this_property": ["r²SCAN+rVV10 single point with band energies, 4 runs (14 atoms, 75 k-points, spin-polarised): from 62 s (bands at 62 k-points) to 1.8 min (bands at 320 k-points) on 16 vCPUs (Intel Xeon), summing to 5.4 min.", "BoltzTraP2, band interpolation and Boltzmann transport (14 atoms, 8 bands, 324 irreducible k-points): 3 s on 4 vCPUs (AMD EPYC).", "Together these used 86 vCPU-minutes."]}}